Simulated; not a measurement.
{"formula": "C3H9Cl3MnN2O2", "space_group": "Pca2_1", "property": "surface energy and band edges", "of": {"face": "(1 0 1)", "terminations": ["H (out of C3H6N2Cl), with C (out of Mn2C) at 1.02 Å, H (out of H2ClO) at 1.39 Å, CH at 1.71 Å, NCl at 1.95 Å, H (out of H2O) at 2.17 Å, HCl at 2.84 Å, CNO (out of CHNO) at 3.04 Å and H at 3.32 Å beneath it as cut", "H (out of CHNO), with HCl at 0.62 Å, HO (out of H2O) at 0.89 Å, HClO (out of H2ClO) at 1.78 Å, 2 Mn (out of Mn2C) at 2.16 Å, HO at 2.45 Å, Cl at 2.54 Å, H at 2.67 Å, H at 2.92 Å, C3H5N2Cl (out of C3H6N2Cl) at 3.09 Å and H at 3.32 Å beneath it as cut"]}, "method": {"name": "r²SCAN+U+rVV10 (U = 1.7 eV on Mn) on a slab", "program": "dft"}, "notes": ["The cut isn't flat, but goes round some atoms.", "The slab's two sides differ, so its energy and stress are their means, and any pair of numbers is in the order of the terminations.", "With a U, the d or f electrons at a face may have several states, and no other was sought.", "The slab is bare and stoichiometric. A learned potential (PET-OMat) chose its cut.", "The remaining notes are on the crystal's structure and ground state.", "In our tests on oxides of divalent Mn or Ni, the gap in r²SCAN with a U was mostly too narrow, by up to 1.8 eV.", "r²SCAN+U+rVV10 can choose the wrong magnetic order, or give one to a crystal that really has none."], "caution": "Some of these results are doubtful; see the notes after them.", "structure": {"cell": {"a": 11.466, "b": 9.199, "c": 9.003}, "sites": [["N", "4a", 0.0391, 0.058, 0], ["N", "4a", 0.1176, 0.8587, 0.072], ["H", "4a", -0.017, 0.1304, 0.9508], ["H", "4a", 0.0331, 0.1485, 0.4317], ["H", "4a", 0.1264, 0.6643, 0.6477], ["H", "4a", 0.13, 0.7495, 0.0859], ["H", "4a", 0.1424, 0.3503, 0.5102], ["H", "4a", 0.1553, 0.2078, 0.1076], ["H", "4a", 0.1887, 0.6606, 0.8019], ["H", "4a", 0.2031, 0.3474, 0.354], ["H", "4a", 0.2571, 0.9491, 0.2025], ["Mn", "4a", 0.0023, 0.5176, 0.3266], ["C", "4a", 0.0312, 0.9141, 0.9917], ["C", "4a", 0.1326, 0.096, 0.0873], ["C", "4a", 0.1825, 0.9694, 0.133], ["O", "4a", 0.1119, 0.6608, 0.7548], ["O", "4a", 0.1268, 0.3528, 0.4031], ["Cl", "4a", 0.103, 0.5038, 0.0757], ["Cl", "4a", 0.1374, 0.2919, 0.7423], ["Cl", "4a", 0.1473, 0.7084, 0.4138]], "relaxed_in": "r²SCAN+U+rVV10 (U = 1.7 eV on Mn)", "starting_structure": "a measured one from the Crystallography Open Database", "slab": {"atoms": 240, "thickness_A": 21.2, "surface_cell": {"a": 9.2, "b": 14.58, "gamma": 90.0}}}, "values": {"mean_surface_energy_J_per_m2": null, "ionisation_energy_eV": null, "electron_affinity_eV": null}, "ground_state": {"method": "r²SCAN+U+rVV10", "program": "dft", "energy_above_hull_meV_per_atom": 128, "magnetic_order": "antiferromagnetic"}, "notes_on_the_results": {"notes": ["As cut, the slab has an electric field inside, from a polar cut or from charge that passes between its sides, and it wasn't relaxed. Another termination of this face needn't have one. Such a field tilts a slab's levels, and makes its energy depend on its thickness. So its figures are unreliable, and none is given as a value.", "The cut breaks 1.5 Mn–Cl (2.54 Å) bonds per nm², besides 6.0 H–Cl (2.15 to 2.18 Å) contacts, for the two new faces together."], "on_the_method": {"known_error": "None applies, since it gives no value."}}, "run_times": {"this_property": ["The learned potential PET-OMat, first guess at the structure, which DFT may not use (80 atoms): 31 s on 4 vCPUs (AMD EPYC).", "The learned potential PET-OMat, screening and relaxations of candidate slabs, 8 runs: from 9 s (at most 96 atoms) to 17 min (at most 200 atoms, 6 faces) on 16 vCPUs, summing to 58 min.", "r²SCAN+U+rVV10 relaxation in a fixed cell, 3 runs (4 k-points, spin-polarised, cell with vacuum): from 39 s (80 atoms, 9 steps) to 19 min (160 atoms, 25 steps) on 16 vCPUs, summing to 24 min.", "r²SCAN+U+rVV10 single point, 11 runs (spin-polarised): from 15 s (80 atoms, 4 k-points, cell with vacuum) to 7.7 min (240 atoms, 6 k-points, cell with vacuum) on 16 vCPUs, summing to 29 min.", "r²SCAN+U+rVV10 single point with band energies, 2 runs (spin-polarised): 39 s (80 atoms, 8 k-points, bands at 1 k-point) and 6.6 min (160 atoms, 9 k-points, bands at 14 k-points, cell with vacuum) on 16 vCPUs (Intel Xeon).", "HSE06 single point with band energies (80 atoms, 4 k-points, bands at 1 k-point, spin-polarised): 2.3 min on 32 vCPUs (Intel Xeon).", "HSE06 single point (80 atoms, 4 k-points, spin-polarised, cell with vacuum): 3.2 min on 16 vCPUs (Intel Xeon).", "Together these used 34 vCPU-hours.", "These runs were for 5 cuts of its faces together."]}}